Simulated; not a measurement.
{"formula": "NbPd4Ge", "space_group": "C2/c", "property": "optical response and colour of a metal", "method": {"name": "r²SCAN", "program": "dft", "known_error": "In our tests on 21 metals, its reflectance near 633 nm missed the measured one by 4 percentage points in the median, but by 19 to 28 in copper, TiN and AuAl₂, and in an earlier test by 38 in VN."}, "notes": ["The spectrum is that of independent particles, without local fields or spin–orbit coupling. The free electrons' damping isn't calculated, but taken as 0.1 eV. The transitions between bands are smeared by 0.1 eV, and their lifetimes, which would smooth peaks and dips, are left out.", "A reflectance is a flat surface's at normal incidence, and the colour is that of its mirror reflection in daylight. They and ε are means over polarisations. The film is free-standing and has that mean ε, and the sunlight is AM1.5G. The sphere is far smaller than the wavelength, and a value for a range is a mean over photon energy. The dip is the lowest clear local minimum from 390 to 750 nm, and its place is only rough.", "The lowest plasmon is taken as the first energy at which ε₁ rises through zero with an ε₂ under 2, or under 5 if that zero is sharp."], "structure": {"cell": {"a": 5.536, "b": 8.556, "c": 7.707, "beta": 92.12}, "sites": [["Nb", "4e", 0, 0.1315, 0.25], ["Pd", "8f", 0.1426, 0.14, 0.5997], ["Pd", "8f", 0.1487, 0.3843, 0.0688], ["Ge", "4e", 0, 0.6137, 0.25]], "relaxed_in": "r²SCAN", "starting_structure": "a calculated one from the Alexandria database"}, "values": {"unscreened_plasma_energy_of_free_electrons_eV": 2.91, "least_unscreened_plasma_energy_over_polarisations_eV": 2.33, "polarisation_of_plasmon_and_onset": "in the direction in which the crystal conducts best", "lowest_plasmon_eV": null, "interband_onset_eV": null, "reflectance_percent": {"450 nm": 54, "550 nm": 56, "633 nm": 55, "650 nm": 55}, "permittivity_at_633_nm": {"ε1": 5.3, "ε2": 26}, "dip_in_reflectance": {"wavelength_nm": 460, "reflectance_percent": 54}, "interband_ε2": {"0.5 eV": 57, "0.75 eV": 41, "1 eV": 35, "1.25 eV": 35, "1.5 eV": 30, "2 eV": 26, "3 eV": 22, "5 eV": 7.6}, "colour_CIELAB": {"L*": 79, "a*": -1, "b*": 1, "C*": 2}, "sunlight_absorbed_by_an_opaque_piece_percent": 42, "daylight_through_a_10_nm_film_percent": 17, "width_of_hyperbolic_range_eV": 0.0, "absorption_of_a_small_sphere_in_water_um2_per_um3": {"400 to 700 nm": 11, "700 to 1350 nm": 4.2}, "mean_interband_ε2_from_800_to_2500_nm": 38}, "ground_state": {"method": "r²SCAN", "program": "dft", "energy_above_hull_meV_per_atom": 93, "magnetic_order": "none"}, "notes_on_the_results": {"notes": ["The free electrons' plasma energy is 2.91 eV (3.3 at 42° from a, 3.0 at 40° from c and 2.3 along b). The plasmon is given for light polarised in the direction in which the crystal conducts best. That polarisation's ε₁ first rises through zero at 0.88 eV, but with an ε₂ of 35 that is too damped to count as a plasmon. That polarisation has no plasmon up to 24 eV.", "For light polarised in the direction in which the crystal conducts best, the ε₂ of the transitions between bands is already over 1 at 0.3 eV, the lowest energy that is looked at, so no onset is given.", "At 633 nm, depending on the polarisation, the reflectance runs from 52 to 59%, a contrast of 7 points.", "The absorption of a small sphere of it in water has no strong, clear peak between 0.5 and 5 eV, but rises to 69 μm² per μm³ by 5 eV. The sphere's plasmon needs ε₁ near −3.5 and a small ε₂.", "From 2.08 eV to 3.15 eV, ε₁ is negative for one polarisation and positive for another, and that is the widest of several such stretches. But to count as hyperbolic it has to be larger in size than ε₂ in both, and no such range is 0.05 eV wide. Within that stretch it comes nearest at 2.60 eV, where ε is −3.9 + 18i at 16° from a and 4.9 + 22i at 14° from c."]}, "run_times": {"this_property": ["r²SCAN single point with independent-particle optics (12 atoms, 384 k-points, 192-point k-mesh for the optics, 206 bands, k·p interpolation between the k-points): 2.0 min on 16 vCPUs (Intel Xeon)."]}}